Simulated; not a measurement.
{"film": "amorphous Ga–Zn oxide (Ga:Zn = 2:1)", "defect": "one added H", "method": "Plane-wave PAW DFT in VASP 6.6.1, with the potentials In_d, Ga_d_GW, Zn, O and H, at 450 eV, in a periodic amorphous cell of about 72 metal atoms, made self-consistent at the one k-point (¼, ¼, ¼). Each run begins with a rough one in PBEsol, which in a charged cell gives a BRMIX warning, as it starts from neutral atoms. Every run is a single point at a structure that r²SCAN relaxed in our DFT code, in a cell that a learned potential had quenched. A defect's structure is a minimum from a search about one site. It needn't be the lowest there, nor its charge the stable one. The cell has one defect for about 100 O, and a uniform background cancels any charge. Its O are matched to the perfect film's by the least movement, which also names any vacant site, and a distance from the defect is from the nearest of that site and its H. r²SCAN and LAK are meta-GGAs, and HSE06 is a screened hybrid. A shift is a core electron's binding energy, as XPS sees it, less its element's mean in the perfect cell. An initial-state shift has no hole, and is that of the depth of r²SCAN's 1s level, for the metals too. A shift with the hole comes from the cost in total energy of taking an electron from one atom's O 1s, In 3d, Ga 2p or Zn 2p shell and out of the cell, while the valence electrons relax, without spin, and the atoms and the other core electrons are held. That cost less the 1s level's depth is set against its mean over eight O, or two atoms of that metal, drawn at random from the perfect cell, and the difference is added to the initial-state shift. A defect's cell is aligned with the perfect one on the levels of the half of the atoms that lie furthest from the defect. The atoms described are any hydroxyl's O, the nearest metal to any H on metal and, where electrons are trapped, the nearby metal or pair of metals whose spheres gain most s electrons in r²SCAN. Beside an H, those must also match the metals that hold the electrons in our DFT code. If that leaves no O or no metal, the most changed one is added, which is that within 4 Å whose 1s level the defect moves most, up or down. In, Ga and Zn count as bonded to O within 2.65, 2.35 and 2.5 Å, and to H within 2.45, 2.2 and 2.25, and H to O within 1.3.", "film's_making": "The film is modelled by 8 cubic, periodic and stoichiometric cells of 168 atoms, with no surface and no hydrogen of their own. A learned potential cooled each from a melt, at 10 K/ps from 1,900 to 700 K, at no pressure. r²SCAN relaxed the cells to zero pressure, though a cube keeps a shear stress of about 1 GPa, and aged them: it put a vacancy (neutral, and +2) or a proton at each O, or a hydride beside each metal atom, relaxed, undid that and relaxed again, and kept any form that was over 0.04 eV lower with no O–O or metal–metal bond. A wider search can still find lower ones. A sputtered or ALD film isn't made so, and its structure may differ.", "known_errors": "An initial-state shift can have the wrong sign beside a defect: in our first 450 or so defects, r²SCAN's hole added 0.4 to 1.0 eV at a hydroxyl, and took 0.3 to 1.0 eV from a metal with trapped electrons, 0.2 ± 0.1 from a hydride's metal and 0.1 ± 0.2 from an O beside a vacancy. Beside a charged defect that was alone, with no free carriers, the shifts would be roughly 0.2 eV higher for each positive charge and lower for each negative one, which can be 100% of them, and that isn't added. The few drawn atoms leave the zero of the shifts with a hole unsure by about 0.04 eV, or 8% of a shift of 0.5 eV. In five defects' cells, a cutoff of 600 eV or four k-points moved r²SCAN's shifts by at most 0.01 eV, or 2% of their mean size. Between gases, such shifts were within about 5% of those of PySCF with all electrons, though each metal had only two or three gases. No larger cell was tried, and no second code has repeated a film.", "lab_check": "Against hydroxyls' measured O 1s shifts in eight crystalline hydroxides and oxyhydroxides, r²SCAN's were 14% (0.16 eV) off on average, mostly too small, which passes our bar of 25%. LAK's and HSE06's were 12% off. In amorphous InGaZnO₄, ZnGa₂O₄ and ZnAl₂O₄, seven separations of O 1s from a metal's line, less the same in that metal's own oxide, were 92% (0.23 eV) off in r²SCAN, which misses that bar, though the sources themselves scatter by 0.1 to 0.3 eV. The shifts of metal–metal bonds in GaSe and InSe had the right sign and were 33% too small, but are too few for a test. No shift at a vacancy or a hydride was checked.", "series": "XPS shifts: added H atoms in amorphous Ga–Zn oxide (Ga:Zn = 2:1)", "cell": {"name": "cell 1, site 114", "atoms_with_no_defect": "Ga48 Zn24 O96", "side_Å": 12.83, "film's_density_g/cm³": 5.08}, "charge": "−1", "hydrogen_is": "H on metal", "atoms_within_4_Å_of_the_defect_or_described_below,_by_their_numbers_in_this_cell,_xyz_in_Å": "H 168: 0.00 0.00 0.00; Ga 20: 1.25 -0.51 0.77; O 148: 1.70 -2.07 -0.21; O 140: 0.70 -0.11 2.62; O 84: 1.30 2.26 1.24; O 109: 2.02 1.63 -1.47; O 114: 3.00 0.18 0.91; O 166: -0.50 2.89 -1.24; Ga 37: -0.03 3.24 0.46; Ga 4: 0.49 -3.28 -0.79; O 156: -3.10 1.27 -0.93; Ga 35: 0.66 2.29 -2.57; O 120: -1.54 2.84 1.38; Ga 30: 0.84 1.73 2.96; O 102: -0.06 -2.88 2.06; Ga 45: 3.00 1.88 0.15; Ga 47: -0.36 -1.47 3.23; O 159: -1.34 -3.42 -0.68; Zn 62: -3.20 1.80 0.91; O 152: -0.04 1.09 -3.79", "about_this_form": ["This form came from a search for H on metal, which usually isn't the lowest at this charge: in r²SCAN a hydroxyl beside a metal–metal bond is often lower."], "atoms": [{"line": "O 1s of atom 148", "is": "the most changed O within 4 Å", "neighbours_(and_how_many_O_each_metal_has)": "Ga at 1.80 Å (4 O), Ga at 1.89 Å (3 O), Zn at 1.93 Å (4 O)", "from_the_defect_Å": 2.68, "in_the_perfect_film": "Ga at 1.83 Å (4 O), Ga at 1.83 Å (4 O), Zn at 2.00 Å (4 O)", "moved_from_there_Å": 0.14, "initial-state_shift_in_r²SCAN_eV": 0.03, "of_which_the_change_from_the_perfect_film_eV": -0.67, "shift_with_the_hole_eV": {"r²SCAN": 0.07, "LAK": 0.07, "HSE06": 0.08}}, {"line": "Ga 2p of atom 20", "is": "the nearest metal to an H on metal", "neighbours": "O at 1.88, 1.89 and 1.98 Å; H at 1.55 Å; nearest metal Ga at 3.02 Å", "from_the_defect_Å": 1.55, "in_the_perfect_film": "O at 1.83, 1.87, 1.88 and 1.90 Å; nearest metal Ga at 2.77 Å", "moved_from_there_Å": 0.98, "initial-state_shift_in_r²SCAN_eV": 0.15, "of_which_the_change_from_the_perfect_film_eV": -0.6, "shift_with_the_hole_eV": {"r²SCAN": 0.1, "LAK": 0.13, "HSE06": 0.08}}], "other_atoms_within_4_Å": {"columns": "the atom (and its neighbours), its distance from the defect in Å, its initial-state shift in r²SCAN, and the change in that from the perfect film, in eV", "rows": ["O 140 (Ga3) 2.72 0.31 -0.61", "O 84 (Ga3) 2.88 -0.08 -0.06", "O 109 (Ga3) 2.98 -0.05 0.05", "O 114 (Ga3) 3.14 0.11 -0.15", "O 166 (Ga2Zn) 3.19 -0.25 0.08", "Ga 37 (4 O) 3.28 -0.05 0.05", "Ga 4 (4 O) 3.41 0.04 -0.18", "O 156 (GaZn2) 3.47 -0.07 0.05", "Ga 35 (4 O) 3.50 -0.41 0.09", "O 120 (Ga2Zn) 3.51 -0.31 0.02", "Ga 30 (4 O) 3.53 0.00 -0.16", "O 102 (Ga2Zn) 3.54 0.43 -0.45", "Ga 45 (5 O) 3.54 0.02 0.06", "Ga 47 (4 O) 3.57 0.00 -0.25", "O 159 (Ga2Zn2) 3.73 -0.47 -0.04", "Zn 62 (4 O) 3.78 0.17 0.04", "O 152 (Ga2Zn) 3.94 -0.21 0.05"]}, "initial-state_shifts_in_r²SCAN_of_the_cell's_96_O": {"mean_change_from_the_perfect_film_of_the_11_within_4_Å_eV": -0.16, "greatest_eV": {"here": 0.88, "at_the_same_sites_in_the_perfect_film": 0.99}, "number_over_+0.8_eV": {"here": 2, "at_the_same_sites_in_the_perfect_film": 5}}, "rough_addition_to_the_shifts_beside_the_defect_if_it_were_alone,_with_no_background_or_free_carriers,_as_a_point_charge_in_the_film's_calculated_static_permittivity_eV": -0.25, "mean_seconds_for_one_hole_on_16_vCPUs,_with_the_last_two_starting_from_r²SCAN's_orbitals": {"the start in PBEsol": 279, "r²SCAN": 340, "LAK": 382, "HSE06": 3022}, "run_times": ["r²SCAN ground state, with core levels and field gradients, in VASP, 2 runs (168 to 169 atoms): 540 to 550 s each on 16 vCPUs (AMD EPYC, Intel Xeon).", "single points with a core hole in r²SCAN, then LAK, then HSE06, in VASP, 2 runs (169 atoms): 3,314 to 4,735 s each on 16 vCPUs (AMD EPYC, Intel Xeon).", "LAK ground state, with core levels and field gradients, in VASP (169 atoms): 806 s on 16 vCPUs (AMD EPYC).", "HSE06 ground state, with core levels and field gradients, in VASP (169 atoms): 2,790 s on 16 vCPUs (AMD EPYC)."]}